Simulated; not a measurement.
{"formula": "Fe2MnSi", "space_group": "Fm-3m", "property": "core-level shift in X-ray photoemission", "of": {"line": "Si 2p", "reference": "silicon, in space group 227"}, "method": {"name": "r²SCAN without spin–orbit coupling, with a core electron lifted to the Fermi level on one atom in a supercell of 32 atoms, and the valence electrons relaxed (ΔSCF). Our own script subtracts the reference crystal's result", "program": "VASP 6.6.1, with our DFT code and pydefect 0.10.1 for a charged supercell's images", "known_error": "Our only tests on magnets were ten lines of Fe, Co, Ni, NiO, Co₃Sn₂S₂, CuBi₂O₄ and VN (to which r²SCAN gives moments), of which divalent Cu's lay 1.5 eV below the measured one, and the others from 0.7 below to 0.4 above, while in ionic oxides without moments most lines were about 1 eV too high."}, "notes": ["The spins were started in the crystal's antiferromagnetic order. The reference, silicon, is calculated with no moments allowed, so any shift includes what the moments themselves do.", "The reference is counted from its valence band's top, so the shift is higher than it would be from its Fermi level, by up to its gap. The reference's hole is corrected for its periodic images, and that is subtracted with it.", "A positive shift is a higher binding energy than the reference's. The initial-state part is from the level's depth in the ground state, and the screening part is positive where the hole is screened less well than in the reference. Satellites, vibrations and surfaces are left out.", "The level's depth is from the crystal's own cell, and the screening part from two runs of the supercell with the same settings, with the hole and without. There the hole's atom is a species of its own, and the others may have softer PAW files.", "The reference was calculated at its measured structure.", "The remaining notes are on the crystal's structure and ground state.", "A real form can lie above another if it is made at high pressure or temperature. DFT can also misrank two forms, as r²SCAN puts rutile above anatase, and hcp Co above bcc.", "r²SCAN puts the magnetic metals Cr, Fe and Co too low in energy beside many of their compounds, so one that has been made can seem unstable, most of all where that element is among its competing phases.", "r²SCAN can give a metal moments that are too large, or that the real one lacks, and can choose the wrong order."], "caution": "The crystal's structure or ground state is in some doubt; see the notes after the results.", "values": {"binding_energy_from_the_fermi_level_eV": 99.09, "binding_energy_shift_eV": 0.3, "initial_state_part_eV": 0.36, "screening_part_eV": -0.06, "counted_from": "the Fermi level", "reference_counted_from": "the valence band's top"}, "structure": {"cell": {"a": 5.57}, "sites": [["Fe", "8c", 0.25, 0.25, 0.25], ["Mn", "4a", 0, 0, 0], ["Si", "4b", 0.5, 0.5, 0.5]], "relaxed_in": "r²SCAN", "starting_structure": "a calculated one from the Materials Project"}, "ground_state": {"method": "r²SCAN", "program": "our DFT code", "energy_above_hull_meV_per_atom": 85, "magnetic_order": "antiferromagnetic"}, "notes_on_the_results": {"notes": ["The remaining notes are on the crystal's structure and ground state.", "Another structure of this formula, one built by analogy with a form of Fe₂CoSi, in space group F-43m, lies 6 meV per atom below the crystal.", "In its magnetic order, a distortion strains the crystal by up to 0.4% and shifts atoms by up to 0.03 Å, which is averaged out in the structure that is given."]}, "run_times": {"this_property": ["Our DFT code, r²SCAN DFPT permittivity and Born charges with their ground state (2 atoms, 9×9×9 k-mesh, 9×9×9 k-mesh for the density and further k-points of its own for the field's response): 3 s on 4 vCPUs (AMD EPYC).", "pydefect, image-charge correction: 2 s on 4 vCPUs (AMD EPYC).", "Its runs, timed or not, include those on its reference."]}}